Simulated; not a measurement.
{"material": "amorphous Al₃₇Si₃₄La₂₉ oxide", "family": "silicate glasses and oxynitrides", "design": {"base": "Si", "second": "La", "second_percent": 29, "third": "Al", "third_percent": 37, "fourth": null, "fourth_percent": 0, "nitrogen": 0}, "nominal_atomic_percent": {"Al": 13.86, "La": 10.86, "O": 62.55, "Si": 12.73}, "method": "The learned potential PET-MAD-S 1.6 cooled 6 melts of about 102 atoms (starting temperature 3900 to 4200 K) at 85 to 93 K/ps, with its pressure corrected to DFT's, to 45% of their starting temperature, and then to 300 K in a few ps. r²SCAN+rVV10 then relaxed each glass's atoms and volume at 0 K. Springs kept the hot anions from pairing. So fast a quench leaves more disorder than a real glass has, and the composition may really crystallise or unmix. VASP then calculated the cells in r²SCAN+rVV10 at one k-point, without spin. A cell counts as relaxed if no force is over 0.15 eV/Å. A learned potential proposes how the ions follow a strain or a field, and directions in which it slides are pinned. That can leave one cell's modulus a fifth too high. The moduli are Voigt's averages, an upper bound. Neighbours are counted within 1.32 times the cation's usual distance to its three nearest anions, and their means are over the cations. The mean bond length averages each kind of bond's median. The formation energy is from the elements' crystals and molecules, whose runs had their own cutoff and k-meshes, with no correction. ε∞ and the Born charges are plain r²SCAN's. The spectrum is VASP's r²SCAN+U, with a U of 3 eV on La's 4f shell, in Dudarev's form. It is of independent electrons on a 2×2×2 mesh, with the empty bands raised by HSE06's shift from r²SCAN+U's levels. Tauc's line is fitted where α is 30,000 to 200,000 per cm, and no gap is given where it ends well below the cells' lowest transitions. The index is at 633 nm, from ε∞ in a finite field, with that spectrum's dispersion.", "check_against_measurements": {"summary": "Against measurements on dense films and bulk glasses of oxides and oxynitrides, this method's mean error, and its root-mean-square error in a change, were: density 1% low and 5% (45 cases); Young's modulus 18% low and 21% (29 cases); index 1% high and 3% (34 cases); dielectric constant κ 3% low and 37% (76 cases); Tauc gap 13% low and 23% (31 cases, and 1 with no value). Over amorphous materials of all sorts, they were 1% high and 2% for 50 bond lengths, and 1% high and 13% for 53 coordination numbers. No formation energy or thermal conductivity was compared. Those cases had no U on La, so the Tauc gap and the index with it haven't been compared with measurements.", "properties": {"density": {"bar": "met", "least_change_taken_as_resolved": "12%"}, "Young's modulus": {"bar": "missed, with an error in a change of 21% (23% among films), against a bar of 11% and 64% for predicting no change", "least_change_taken_as_resolved": "26%"}, "refractive index": {"bar": "missed, with an error in a change of 4.1% among films, against a bar of 3.5% and 19% for predicting no change", "least_change_taken_as_resolved": "7%"}, "dielectric constant κ": {"bar": "missed, with an error in a change of 37% (45% among films), against a bar of 15% and 90% for predicting no change", "least_change_taken_as_resolved": "57%"}, "Tauc gap": {"bar": "missed, with an error in a change of 23%, against a bar of 9% and 39% for predicting no change", "least_change_taken_as_resolved": "26%"}, "mean bond length": {"bar": "missed, with an error in a change of 2.7% among films, against a bar of 2% and 22% for predicting no change", "least_change_taken_as_resolved": "4%"}, "mean coordination number": {"bar": "missed, with an error in a change of 13% (15% among films), against a bar of 10% and 69% for predicting no change", "least_change_taken_as_resolved": "17%"}}}, "density_g_per_cm3": {"mean": 4.062, "standard_error": 0.043, "cells": 6}, "youngs_modulus_gpa": {"mean": 89.204, "standard_error": 4.325, "cells": 6}, "refractive_index": {"mean": 1.747, "standard_error": 0.011, "cells": 4}, "static_dielectric_constant": {"mean": 11.242, "standard_error": 0.469, "cells": 4}, "tauc_gap_ev": {"mean": 6.127, "standard_error": 0.053, "cells": 4}, "mean_coordination": {"mean": 5.083, "standard_error": 0.056, "cells": 6}, "mean_bond_length_angstrom": {"mean": 2.05, "standard_error": 0.006, "cells": 6}, "formation_energy_ev_per_atom": {"mean": -3.325, "standard_error": 0.003, "cells": 6}, "reuss_lower_bound_on_youngs_modulus_gpa": 80.888, "neighbours": {"Al": {"O": {"number": 4.333, "median_distance_angstrom": 1.776}}, "La": {"O": {"number": 7.318, "median_distance_angstrom": 2.527}}, "O": {"Al": {"number": 0.955, "median_distance_angstrom": 1.776}, "La": {"number": 1.268, "median_distance_angstrom": 2.527}, "Si": {"number": 0.819, "median_distance_angstrom": 1.63}}, "Si": {"O": {"number": 4.0, "median_distance_angstrom": 1.63}}}, "spectrum": {"note": "Near and below the gap it includes the defect states that so fast a quench leaves.", "photon_energy_ev": [5.1, 5.6, 6.1, 6.6, 7.1, 7.6, 8.1, 8.6, 9.1], "epsilon_2": [0.0, 0.002, 0.035, 0.154, 0.434, 0.992, 1.761, 2.468, 2.923]}, "notes_on_the_results": {"remarks": ["HSE06's highest filled and lowest empty levels at Γ, which may be a defect's, lie 5.64, 5.74, 5.65, 5.59 eV apart in the cells. It puts the six levels on each side of the gap 1.18 eV further apart, on average, than r²SCAN+U does.", "Tauc's line is fitted to the cells' mean r²SCAN+U spectrum of independent electrons, raised by that much, where α is 30,000 to 200,000 cm⁻¹. α first reaches 10,000 cm⁻¹ at 6.30 eV and 100,000 cm⁻¹ at 7.30 eV.", "The cells' own indices are 1.755, 1.720, 1.772, 1.740, and those cells' mean density is 4.050 g/cm³."]}, "run_times": ["melt and quench on the learned potential PET-MAD-S 1.6, 6 runs (99 to 104 atoms): 3,719 to 8,610 s each on 4 vCPUs (AMD EPYC, Intel Xeon).", "r²SCAN+rVV10 relaxation in VASP, 6 runs (99 to 104 atoms): 288 to 589 s each on 16 vCPUs (AMD EPYC, Intel Xeon).", "r²SCAN response to a field in VASP, 4 runs (99 to 104 atoms): 945 to 2,711 s each on 16 vCPUs (AMD EPYC, Intel Xeon).", "r²SCAN+rVV10 force constants in VASP, 4 runs (99 to 104 atoms): 636 to 949 s each on 16 vCPUs (AMD EPYC).", "r²SCAN+rVV10 elastic constants in VASP, 6 runs (99 to 104 atoms): 687 to 1,370 s each on 16 vCPUs (AMD EPYC, Intel Xeon).", "HSE06 levels in VASP, 4 runs (99 to 104 atoms): 155 to 326 s each on 16 vCPUs (AMD EPYC, Intel Xeon).", "r²SCAN+U levels in VASP, 4 runs (99 to 104 atoms): 186 to 296 s each on 4 vCPUs (AMD EPYC, Intel Xeon).", "r²SCAN+U optical spectrum in VASP, 4 runs (99 to 104 atoms): 536 to 1,714 s each on 16 vCPUs (AMD EPYC, Intel Xeon)."]}